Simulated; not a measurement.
{"formula": "La3ScO", "space_group": "Pm-3m", "property": "electric field gradients and quadrupole couplings", "method": {"name": "r²SCAN+rVV10", "program": "dft", "known_error": "In our tests on 74 crystals, 83 quadrupole couplings of various elements lay typically 10% from the measured ones, and within 25% four times in five, though small ones can be far off."}, "notes": ["The gradients are for atoms at rest. Vzz is the tensor's principal value of largest size. A coupling is the size of eQVzz/h, for the isotope's tabulated quadrupole moment Q (Stone, IAEA, INDC(NDS)-0833, 2021)."], "structure": {"cell": {"a": 5.102}, "sites": [["La", "3c", 0, 0.5, 0.5], ["Sc", "1a", 0, 0, 0], ["O", "1b", 0.5, 0.5, 0.5]], "relaxed_in": "r²SCAN+rVV10", "starting_structure": "a calculated one from the Alexandria database"}, "values": {"sites": {"La": {"Vzz_1e21_V_per_m2": -17.7, "asymmetry": 0.0, "Vzz_axis": "along ⟨100⟩ (towards a neighbouring O)", "isotope": "139La", "quadrupole_coupling_size_MHz": 88.2, "highest_NQR_line_MHz": 18.9}, "Sc": {"Vzz_1e21_V_per_m2": 0.0}, "O": {"Vzz_1e21_V_per_m2": 0.0}}}, "ground_state": {"method": "r²SCAN+rVV10", "program": "dft", "energy_above_hull_meV_per_atom": 55, "magnetic_order": "none"}, "notes_on_the_results": {"notes": ["Among the atoms of La, Vzz lies along 3 different directions."]}, "run_times": {"this_property": ["r²SCAN+rVV10 single point with electric field gradients, 2 runs (5 atoms): 10 s (1,458 k-points) and 13 s (3,456 k-points) on 4 vCPUs (AMD EPYC)."]}}